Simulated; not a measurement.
{"molecule": "Co(MeCp)", "what": "The cross section and rate for the ionisation of (methylcyclopentadienyl)cobalt by electrons, with its polarisability, in the gas", "formula": "C6H7Co", "ligands": {"MeCp": "methylcyclopentadienyl"}, "about": "Each species is calculated as one molecule in vacuum, in its lowest form found. Molecules are chosen to fill series, and some have never been made.", "series": ["The ions of M(MeCp), in the gas", "The ions of CoX, in the gas", "The ions of Co(MeCp)(CO)ₙ, in the gas"], "method": {"structure": "The lowest form found of the neutral, a triplet, from starts that the learned potential OrbMol-v2 proposed. It was relaxed in ωB97X-D3(BJ), in PySCF.", "cross_section": "The binary-encounter-Bethe (BEB) model of Kim and Rudd (Phys. Rev. A 50, 3954), a formula with no fitted constant, on the binding and kinetic energies of Hartree–Fock orbitals from PySCF 2.15.1. Those are in def2-TZVP. The level with the largest share (58%) of the orbital that ωB97X-D3(BJ)'s ion lacks is moved to ωB97M-V's vertical ionisation energy, as is any that lies above that, and the others keep Hartree–Fock's energies, which are often too deep. The rates depend strongly on those levels, so they're rougher than the peak. It's the total over all the ions that a collision gives, but leaves out excitation followed by autoionisation. Orbitals of like energies are listed together. Atoms beyond Ne have that basis uncontracted, and SBKJC core potentials, after Huo and Kim (Chem. Phys. Lett. 319, 576). Ionisation from those cores is left out.", "on_G₀W₀'s_levels": "The same sum, on ωB97X-D3(BJ)'s orbitals in that basis, with their binding energies from PySCF's G₀W₀ (density-fitted, by analytic continuation), and with no level moved. Each estimates a band of the photoelectron spectrum, without spin–orbit coupling, though beyond about 20 eV a real band often breaks up into satellites. Levels that DFT puts deeper than 40 eV only keep DFT's energies, and are marked so. A level's make-up is Löwdin's, in the free atoms' orbitals. Each spin has levels of its own, which only roughly stand for the ion's multiplets.", "dipole_and_polarisability": "ωB97M-V without its VV10 term, in PySCF, with all electrons in x2c-TZVPPall and diffuse functions. The polarisability is the electronic part alone, from the dipole in small static fields."}, "checks_against_measurements": ["On 1 measured peak cross section of a transition metal's compound, BEB on Hartree–Fock's levels is off by 0.30 Å² (2.0%), but that is too few to judge. BEB on G₀W₀'s levels is off by 9.7%.", "The rates, and the cross sections away from the peak, aren't checked.", "On 23 measured first photoelectron bands of transition metals' compounds (mostly closed shells), G₀W₀ is off by a mean of 0.25 eV (2.6%) and at most 0.7 eV, which passes the limit of 5% that was set beforehand. Their deeper levels aren't checked.", "On 16 measured polarisabilities (of hydrides, halides, three metallocenes and OsO4), ωB97M-V is off by a mean of 0.31 Å³ (3.6%), which passes the limit of 6% that was set beforehand, as do its trends. It had no case like this one, so this counts as unchecked."], "vertical_ionisation_energy_eV": {"ωB97M-V": 6.56, "PBE0-D3(BJ)": 6.45, "r²SCAN-D4": 6.51, "B2GP-PLYP-D3(BJ)": 6.88, "CCSD(T)": 6.64}, "Hartree–Fock_orbitals_[binding_eV,kinetic_eV,electrons]": [[7.2, 44.2, 1], [7.6, 45.8, 1], [7.9, 55.5, 2], [9.8, 158.6, 2, "moved to the ionisation energy"], [10.6, 188.2, 1], [12.1, 182.2, 2], [12.4, 182.5, 1], [13.0, 37.0, 1], [13.0, 101.8, 1], [13.1, 60.7, 1], [13.3, 126.2, 1], [13.4, 38.7, 1], [13.5, 28.4, 1], [13.5, 43.4, 1], [13.7, 65.8, 1], [14.3, 36.2, 2], [14.9, 97.1, 1], [15.2, 27.9, 1], [15.2, 52.2, 1], [15.3, 75.5, 1], [15.4, 24.6, 1], [15.4, 38.1, 1], [18.0, 34.1, 2], [19.1, 34.2, 2], [19.6, 35.5, 2], [24.0, 39.8, 2], [25.5, 41.3, 2], [27.1, 37.8, 2], [31.2, 38.2, 2], [74.1, 112.9, 3], [80.8, 114.5, 3], [117.6, 59.6, 1], [123.2, 60.2, 1], [305.0, 435.9, 12]], "BEB_cross_section_Å²": {"8 eV": 0.278, "10 eV": 1.23, "12 eV": 2.11, "15 eV": 3.66, "20 eV": 6.94, "30 eV": 11.9, "50 eV": 16.3, "70 eV": 17.5, "100 eV": 17.4, "200 eV": 14.5, "500 eV": 8.94, "1000 eV": 5.56}, "its_peak": {"eV": 80, "Å²": 17.6}, "BEB_rate_coefficient_for_Maxwellian_electrons_m³_per_s": {"kT = 2 eV": {"value": 1.3e-15, "with_the_methods'_highest_and_lowest_ionisation_energies": [1.2e-15, 1.3e-15]}, "kT = 3 eV": {"value": 6.5e-15, "with_the_methods'_highest_and_lowest_ionisation_energies": [6.3e-15, 6.6e-15]}, "kT = 5 eV": {"value": 3e-14, "with_the_methods'_highest_and_lowest_ionisation_energies": [3e-14, 3e-14]}, "kT = 10 eV": {"value": 1.3e-13, "with_the_methods'_highest_and_lowest_ionisation_energies": [1.3e-13, 1.3e-13]}}, "on_G₀W₀'s_levels": {"G₀W₀_levels_[binding_eV,kinetic_eV,electrons,make-up]": [[6.6, 168.1, 2, "83% Co 3d"], [7.1, 76.1, 2, "76% C 2p, 21% Co 3d"], [7.6, 171.7, 1, "83% Co 3d"], [8.1, 194.0, 2, "94% Co 3d"], [8.2, 77.5, 1, "65% C 2p, 29% Co 3d"], [8.5, 53.5, 1, "82% C 2p"], [8.7, 199.2, 1, "95% Co 3d"], [9.9, 149.5, 2, "66% Co 3d, 29% C 2p"], [12.0, 37.7, 2, "72% C 2p, 25% H 1s"], [12.3, 39.8, 2, "86% C 2p"], [12.5, 28.4, 2, "78% C 2p"], [13.1, 36.4, 2, "72% C 2p, 24% H 1s"], [13.2, 50.3, 2, "65% C 2p, 22% H 1s"], [14.3, 25.5, 2, "74% C 2p, 20% H 1s"], [14.3, 28.7, 2, "60% C 2p, 34% H 1s"], [16.3, 34.1, 2, "61% C 2p, 21% H 1s"], [17.1, 33.4, 2, "51% C 2p, 25% H 1s"], [17.5, 35.9, 2, "51% C 2p, 24% C 2s"], [20.9, 40.7, 2, "46% C 2s, 30% C 2p"], [21.8, 42.0, 2, "55% C 2s, 30% C 2p"], [23.4, 38.5, 2, "57% C 2s, 23% C 2p"], [26.4, 38.8, 2, "65% C 2s, 24% C 2p"], [65.3, 113.1, 3, "100% Co 3p", "DFT's"], [68.1, 114.2, 3, "100% Co 3p", "DFT's"], [103.4, 59.6, 1, "98% Co 3s", "DFT's"], [106.0, 60.0, 1, "98% Co 3s", "DFT's"], [279.2, 435.5, 12, "99% C 1s", "DFT's"]], "BEB_cross_section_Å²": {"8 eV": 0.289, "10 eV": 1.21, "12 eV": 2.21, "15 eV": 4.4, "20 eV": 8.44, "30 eV": 14.3, "50 eV": 19.1, "70 eV": 20.3, "100 eV": 20.1, "200 eV": 16.6, "500 eV": 10.3, "1000 eV": 6.38}, "its_peak": {"eV": 78, "Å²": 20.4}, "BEB_rate_coefficient_for_Maxwellian_electrons_m³_per_s": {"kT = 2 eV": 1.4e-15, "kT = 3 eV": 7.3e-15, "kT = 5 eV": 3.5e-14, "kT = 10 eV": 1.5e-13}, "agreement": "Its first level, at 6.56 eV, is within 1% of ωB97M-V's vertical ionisation energy. Its peak is 16% above that on Hartree–Fock's levels, and its rate at kT = 3 eV is 12% above theirs."}, "in_ωB97M-V": {"dipole_moment_D": 2.68, "mean_polarisability_Å³": 13.5}, "atoms_in_ωB97X-D3(BJ)_Å": "Co 0.000 0.000 0.000; C -0.881 -0.426 -1.876; C 0.252 0.430 -2.062; C 0.250 1.768 -2.751; C 1.404 -0.260 -1.562; C 0.981 -1.540 -1.070; C -0.429 -1.642 -1.264; H -1.901 -0.205 -2.194; H 1.051 2.418 -2.368; H -0.709 2.290 -2.610; H 0.408 1.654 -3.837; H 2.429 0.110 -1.599; H 1.628 -2.312 -0.652; H -1.048 -2.507 -1.020", "run_times": ["ωB97X-D3(BJ) relaxations of a neutral species, with its vibrations, and its single points in four functionals and with spin–orbit coupling, and its ions at that structure, its Hartree–Fock orbitals and its dipole in small fields, in PySCF (14 atoms): 2,059 s on 8 vCPUs (AMD EPYC).", "ωB97X-D3(BJ) single points of a neutral and its cation, with the neutral's Hartree–Fock orbitals and G0W0 levels, in PySCF (14 atoms): 259 s on 4 vCPUs (AMD EPYC)."]}